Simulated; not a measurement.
{"formula": "Fe3Co3Ga2", "space_group": "Pmmm", "property": "relaxed structure and formation energy", "method": {"name": "r²SCAN", "program": "dft", "known_error": "On magnetic metals in our tests, it missed measured formation enthalpies by 0.08 eV per atom and volumes by 2% on average. Its competing phases and elements may have used one too. Put on one zero, their energies agreed within 0.13 meV per atom in nine of ten, but about one magnetic run in fifty ended in another state."}, "notes": ["A learned potential took the relaxation's first steps, and DFT finished it. No distortion of lower symmetry was looked for, except any that an order of spins or orbitals brings, so the crystal may be unstable against one.", "The hull is built from a list of measured and predicted phases of these elements, in the same method. Most of those were relaxed by a learned potential and then loosely by DFT, which in a few left the potential's cell as it was.", "In our tests the cohesive energies of 22 transition metals missed by 0.4 eV per atom on average, and a compound carries its elements' errors in proportion.", "The states at the Fermi level are averaged over about 0.1 eV.", "A label such as Fe1 counts that element's sites, in the structure's order.", "The formation energy is relative to ferromagnetic bcc Fe, ferromagnetic fcc Co (lower in r²SCAN than its usual form) and α-Ga.", "Our list of phases has no other structure of this formula, so none was compared.", "r²SCAN puts the magnetic metals Cr, Fe and Co too low in energy beside many of their compounds, so one that has been made can seem unstable, most of all where that element is among its competing phases. In our tests, the formation energies of CoSb, Co₂P, Zr₂Co, HfCo₂, FeGe, FeSi and Cr₃Si lay about 0.1 to 0.2 eV per atom above measured ones, but those of Pt's alloys with Cr or Fe (CrPt₃, FePt, FePt₃ and Fe₃Pt) lay about as far below.", "r²SCAN can give a metal moments that are too large, or that the real one lacks, and can choose the wrong order."], "values": {"formation_energy_eV_per_atom": -0.159, "energy_above_hull_meV_per_atom": 61, "cohesive_energy_eV_per_atom": 4.39, "band_gap_eV": 0.0, "states_at_fermi_level_per_eV_per_atom": 0.36, "unenhanced_sommerfeld_coefficient_mJ_per_K2_per_mol_of_atoms": 0.84, "density_g_per_cm3": 8.55, "volume_Å3_per_atom": 11.74, "magnetic_order": "ferromagnetic", "kind_of_order_is_decided_in_this_method": true, "net_moment_μB_per_formula_unit": 12.06, "dimensions_of_bonding": 3, "is_polar": false, "nearest_neighbours_Å": {"Co–Ga": 2.45, "Fe–Co": 2.46, "Fe–Fe": 2.48}, "neighbours": {"Fe1": "4 Fe at 2.48 Å, 4 Ga at 2.52 Å and 4 Co at 2.81 Å", "Fe2": "6 Co (2 at 2.46, 2 at 2.48 and 2 at 2.50 Å), 4 Fe (2 at 2.48, 1 at 2.94 and 1 at 3.01 Å) and 4 Ga at 2.81 Å", "Co1": "4 Fe at 2.46 Å, 4 Ga at 2.46 Å and 4 Co at 2.81 Å", "Co2": "4 Ga at 2.50 Å and 8 Fe (4 at 2.50 and 4 at 2.81 Å)", "Co3": "4 Ga at 2.45 Å, 4 Fe at 2.48 Å and 4 Co at 2.81 Å", "Ga": "6 Co (2 at 2.45, 2 at 2.46 and 2 at 2.50 Å), 6 Fe (2 at 2.52 and 4 at 2.81 Å) and 1 Ga at 2.88 Å"}, "lowest_mixture_of_other_formulas": [{"formula": "Co2FeGa", "space_group": "Fm-3m", "share_of_atoms": 0.75, "formation_energy_eV_per_atom": -0.252, "structure_is_from": "the Materials Project"}, {"formula": "Fe3Ga", "space_group": "Pm-3m", "share_of_atoms": 0.25, "formation_energy_eV_per_atom": -0.126, "structure_is_from": "the Materials Project"}], "energy_above_that_mixture_meV_per_atom": 61}, "structure": {"cell": {"a": 3.953, "b": 3.998, "c": 5.942}, "sites": [["Fe", "1a", 0, 0, 0], ["Fe", "2s", 0.5, 0, 0.2529], ["Co", "1c", 0, 0, 0.5], ["Co", "1f", 0.5, 0.5, 0], ["Co", "1h", 0.5, 0.5, 0.5], ["Ga", "2r", 0, 0.5, 0.2575]], "relaxed_in": "r²SCAN", "before_relaxation": {"source": "a calculated one from the Alexandria database", "space_group": "Pmmm", "cell": {"a": 3.973, "b": 3.996, "c": 5.926}, "sites": [["Fe", "1a", 0, 0, 0], ["Fe", "2s", 0.5, 0, 0.2494], ["Co", "1c", 0, 0, 0.5], ["Co", "1f", 0.5, 0.5, 0], ["Co", "1h", 0.5, 0.5, 0.5], ["Ga", "2r", 0, 0.5, 0.2533]]}}, "run_times": {"relaxation_and_ground_state": ["The learned potential PET-OMat, first guess at the structure, which DFT may not use (8 atoms): 7 s on 4 vCPUs (Intel Xeon).", "r²SCAN single point, 14 runs: from 6 s (8 atoms, 96 k-points, spin-polarised) to 4.4 min (16 atoms, 480 k-points, spin-polarised) on 4 vCPUs, summing to 16 min.", "r²SCAN single point, 3 runs (16 atoms, spin-polarised, light settings): from 4 s (240 k-points) to 4 s (245 k-points) on one H100 GPU, summing to 11 s.", "r²SCAN single point, 3 runs (16 atoms, spin-polarised, light settings): from 13 s (240 k-points) to 56 s (245 k-points) on 16 vCPUs, summing to 98 s.", "r²SCAN relaxation (8 atoms, 392 k-points, spin-polarised, 7 steps): 14 s on 16 vCPUs (Intel Xeon).", "r²SCAN relaxation (8 atoms, 972 k-points, spin-polarised, 5 steps): 4 s on one H100 GPU.", "r²SCAN relaxation, 3 runs (16 atoms, 210 k-points, spin-polarised): from 5.5 min (10 steps) to 6.0 min (6 steps) on 4 vCPUs (Intel Xeon), summing to 18 min.", "r²SCAN single point, with its SCF unconverged, 26 runs (spin-polarised, light settings): from 1.8 min (8 atoms, 480 k-points) to 20 min (16 atoms, 240 k-points) on 4 vCPUs, summing to 2.5 h.", "r²SCAN single point, 18 runs (spin-polarised, light settings): from 42 s (8 atoms, 480 k-points) to 2.8 min (16 atoms, 240 k-points) on 16 vCPUs, summing to 27 min.", "r²SCAN single point, 9 runs (spin-polarised, light settings): from 25 s (8 atoms, 480 k-points) to 2.0 min (16 atoms, 240 k-points) on one H100 GPU, summing to 10 min.", "r²SCAN single point with band energies (8 atoms, 972 k-points, bands at 374 k-points, spin-polarised): 4 s on one H100 GPU.", "Together these used 20 vCPU-hours and 11 min of an H100."]}}